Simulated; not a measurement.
{"material": "amorphous SiO₂/largely crystalline HfO₂ with an oxide layer of 50% Ca and 50% Mg, at 10.9×10¹⁴ cations/cm²", "family": "thinner and thicker dipole layers between amorphous silica and largely crystalline hafnia", "design": {"dopant": "Ca", "codopant": "Mg", "share": 50, "cations": 12}, "added_cations_1e14_per_cm2": {"Ca": 5.44, "Mg": 5.44}, "method": "Learned potentials made this structure. NEP89 quenched the two films, and PET-MAD relaxed them, and then, with every mass set to 25 u, melted the middle of the stack at 5000 K, held it at 3200 K for 4.5 ps, cooled it to 1400 K in 9 ps and then to 100 K, and relaxed it. r²SCAN at 500 eV (PAW, Γ point, dipole correction) then relaxed it for up to 12 steps, towards 0.12 eV/Å. Atoms tagged 0 stayed where the potentials put them, and those tagged 2 moved as one body. The undoped stacks' and crystalline oxides' values were calculated beforehand in the DFT code, with the same PAW files. A threshold shift is the vacuum step of a blank, which is the same stack with a layer of HfO₂, less this stack's. The blank's layer has as many cations as this one. What HSE06 adds to the blank is taken from a blank with eight. No cell was tested for whether bonds still join the silica to the hafnia.", "check_against_measurements": "At this dose the method failed its check. With La, Al and Y, mean shifts from the blank were 0.37 V off, where predicting no shift gives 0.29, though the three came out in the measured order. From the stack with no layer, which wasn't the check's zero, they were 0.20 V off. The measured values were interpolated or scaled from other doses, and the other elements and quantities are unchecked at this one. No measured shift was compared for Ca. Measured with Mg alone, in other stacks: −0.2 V (Ritzenthaler et al., ICICDT 2015) and −0.5 V (Sato et al., VLSI Symposium 2008), both at unknown doses.", "limits": "There is no silicon channel, gate metal or fixed charge, and the layer was put at the interface by hand. The potentials have no explicit long-range electrostatics. PET-MAD's energies favour large dipoles more than r²SCAN's do, so it probably exaggerates differences between layers. The slab's free faces can set its gap. The melt's height is fixed by an assumed volume for each oxide, which the added thickness mostly repeats.", "note": "This is one small glass. Its step scatters from glass to glass by 0.6 to 1.2 V, depending on the layer, so only the mean of many is a prediction. A state's shares are as the DFT code divides it among the atoms, and another division would give other shares.", "zero_of_the_shifts": "The blank only adds HfO₂ to HfO₂, which should shift nothing, yet its vacuum step lies 0.41 ± 0.05 V from that of the stack with no layer, for an unknown cause. So the zero of these shifts is unsure by about that much, and those from the blank were mostly more negative than the measured ones.", "threshold_shift_of_all_cells_V": {"mean": -1.0, "standard_error": 0.08, "cells": 127, "mean_from_the_stack_with_no_layer": -0.579}, "r2SCAN": {"vacuum_step_hafnia_less_silica_eV": -2.055, "slab_gap_eV": 3.408, "highest_filled_state_shares": {"O": 0.91, "Si": 0.01, "Hf": 0.01, "Mg": 0.02, "Ca": 0.05}, "lowest_empty_state_shares": {"O": 0.39, "Si": 0.0, "Hf": 0.61, "Mg": 0.0, "Ca": 0.0}, "threshold_shift_V": 0.216, "largest_force_left_eV_per_angstrom": 0.057, "dopants": {"Ca": {"effective_coordination_number": 4.87, "oxygen_bond_angstrom": 2.356, "share_of_its_oxygens_on_Si": 0.52, "share_of_its_oxygens_on_Hf": 0.52}, "Mg": {"effective_coordination_number": 4.03, "oxygen_bond_angstrom": 2.028, "share_of_its_oxygens_on_Si": 0.53, "share_of_its_oxygens_on_Hf": 0.42}}, "Si_O_Si_bridges": 41, "oxygens_on_one_Si": 15, "O_O_bonds": 0}, "structure_from_the_learned_potentials": {"cell_angstrom": [10.5, 10.5, 29.0], "elements": "O O O O O Si Si O O O O O O O Si O O Si O O O Si Si Si Si O O Si O O O Si O Si O O O O O O O Si O O O Si O Si O O Si Si O O Si O Si O O Si Si O O O Si O Si O O Si O Si O O O O Hf Hf O Hf Hf O O O O O O O O Hf O O Hf Hf O Hf O Hf Hf O O O Hf O Hf Hf O Hf O Hf O O O O Hf O Hf Hf O Hf O Hf O Hf O O O O O O O O O O O O O O O Hf Hf Hf O O Mg O O O Ca O O O Ca Ca Ca Mg O O Mg O O O Mg Mg Ca Ca Mg O", "tags": "000100001100000111100001011101001111100100100110101111101101001110011110211212212211111222212122211111211222112122121222111211122212112221212112111111111111111111111111", "positions_angstrom": [[8.595, 2.858, 5.156], [7.49, 2.323, 7.466], [4.572, 2.184, 7.75], [9.453, 3.323, 15.831], [8.938, 7.068, 8.407], [7.246, 3.088, 6.057], [4.482, 1.883, 6.161], [7.182, 4.684, 6.339], [6.908, 2.708, 12.84], [4.846, 0.075, 9.317], [0.291, 10.341, 7.82], [3.583, 8.041, 5.704], [9.866, 8.601, 6.114], [5.073, 6.066, 6.268], [10.054, 2.414, 5.758], [9.573, 2.241, 12.213], [0.01, 7.167, 11.403], [4.653, 1.68, 9.334], [2.45, 4.484, 12.781], [5.875, 2.416, 5.477], [7.478, 7.368, 6.306], [3.532, 6.531, 6.308], [8.811, 2.454, 8.388], [4.982, 7.494, 11.244], [6.568, 6.095, 6.842], [9.054, 3.399, 9.67], [2.45, 10.157, 10.35], [3.527, 4.942, 11.705], [2.935, 6.519, 7.828], [2.475, 6.511, 16.573], [10.207, 0.818, 5.42], [3.209, 9.513, 6.292], [10.268, 5.941, 15.707], [9.621, 8.55, 11.199], [0.792, 2.014, 10.248], [0.061, 4.431, 11.395], [8.839, 1.068, 9.258], [2.65, 5.409, 5.494], [6.499, 6.269, 8.464], [3.165, 4.913, 10.072], [4.184, 0.282, 5.916], [2.167, 3.931, 6.035], [0.841, 5.77, 9.28], [8.343, 9.506, 7.933], [10.048, 2.59, 7.368], [7.643, 6.83, 9.616], [3.304, 2.045, 10.176], [9.527, 10.202, 8.83], [8.655, 5.722, 10.342], [0.786, 3.398, 5.332], [9.366, 4.8, 16.397], [2.068, 1.19, 10.865], [10.251, 9.449, 10.037], [4.153, 8.124, 9.987], [10.301, 5.786, 10.513], [2.064, 4.099, 7.67], [3.622, 9.514, 9.403], [1.918, 1.091, 12.467], [1.741, 9.798, 5.696], [10.091, 2.918, 10.883], [8.673, 8.107, 7.138], [3.147, 9.31, 7.894], [6.282, 6.629, 10.744], [5.399, 8.64, 12.274], [6.528, 9.544, 15.213], [3.262, 2.797, 5.63], [2.335, 5.307, 8.74], [3.944, 6.492, 12.01], [5.799, 2.174, 10.415], [5.49, 2.561, 12.007], [4.62, 1.798, 13.121], [0.245, 10.005, 6.23], [4.047, 2.76, 23.778], [4.884, 2.791, 20.051], [10.352, 7.655, 17.913], [1.605, 2.759, 23.838], [9.372, 0.871, 19.685], [2.754, 4.508, 23.412], [9.255, 8.008, 21.824], [1.123, 2.829, 17.736], [0.166, 6.258, 22.314], [9.295, 9.763, 23.774], [5.135, 6.192, 20.161], [2.044, 4.352, 18.756], [8.057, 6.375, 19.873], [5.281, 9.782, 20.221], [4.788, 4.394, 17.934], [9.295, 2.763, 23.776], [6.853, 2.76, 23.831], [2.754, 1.008, 23.411], [6.534, 1.011, 22.013], [10.062, 8.512, 15.094], [8.001, 4.51, 23.405], [3.832, 4.659, 19.692], [1.605, 9.757, 23.837], [0.168, 2.76, 22.308], [9.257, 1.016, 21.82], [8.629, 1.473, 16.332], [3.794, 0.802, 19.634], [9.458, 9.414, 12.537], [2.035, 3.313, 16.081], [10.15, 2.774, 20.11], [2.754, 8.007, 23.414], [10.139, 4.644, 17.903], [8.942, 7.604, 16.272], [5.416, 6.261, 22.304], [6.53, 4.511, 22.014], [8.001, 8.009, 23.406], [4.944, 9.734, 15.335], [6.128, 2.729, 18.141], [4.007, 1.011, 21.826], [5.136, 4.73, 15.1], [6.854, 6.261, 23.829], [4.047, 9.763, 23.783], [1.263, 6.22, 18.168], [4.005, 8.014, 21.827], [4.079, 8.082, 19.71], [8.004, 1.011, 23.403], [1.282, 1.009, 22.022], [0.17, 9.758, 22.307], [0.07, 6.229, 20.13], [9.107, 4.675, 19.787], [2.334, 1.739, 18.776], [5.416, 2.76, 22.305], [6.782, 2.489, 16.229], [7.92, 8.212, 18.001], [10.145, 1.319, 17.732], [1.28, 4.511, 22.026], [1.607, 6.258, 23.844], [4.05, 6.261, 23.78], [5.245, 8.225, 18.096], [6.855, 9.761, 23.832], [2.953, 9.55, 18.994], [10.497, 9.76, 20.155], [9.252, 4.516, 21.821], [4.003, 4.514, 21.824], [9.295, 6.26, 23.785], [7.477, 3.973, 18.891], [1.282, 8.004, 22.025], [6.632, 9.819, 18.467], [5.416, 9.761, 22.308], [9.221, 8.03, 19.651], [7.68, 1.304, 18.529], [6.532, 8.011, 22.015], [6.518, 6.064, 14.889], [7.127, 10.088, 13.821], [7.343, 10.283, 16.467], [4.964, 4.12, 11.842], [6.512, 6.206, 18.282], [6.974, 7.968, 15.461], [8.01, 9.753, 19.928], [7.944, 5.606, 16.49], [7.319, 4.867, 11.959], [1.333, 7.082, 14.475], [3.275, 8.959, 16.533], [8.393, 0.954, 13.067], [9.572, 0.896, 14.726], [2.741, 6.61, 19.44], [3.558, 4.733, 16.224], [2.133, 9.184, 14.518], [7.562, 6.423, 13.355], [5.13, 0.874, 18.145], [5.727, 2.943, 14.584], [0.298, 9.945, 14.041], [3.846, 10.134, 13.298], [1.168, 2.905, 13.708], [7.323, 8.303, 12.764], [8.1, 8.182, 10.672]]}, "structure_after_r2SCAN": {"cell_angstrom": [10.5, 10.5, 29.0], "elements": "O O O O O Si Si O O O O O O O Si O O Si O O O Si Si Si Si O O Si O O O Si O Si O O O O O O O Si O O O Si O Si O O Si Si O O Si O Si O O Si Si O O O Si O Si O O Si O Si O O O O Hf Hf O Hf Hf O O O O O O O O Hf O O Hf Hf O Hf O Hf Hf O O O Hf O Hf Hf O Hf O Hf O O O O Hf O Hf Hf O Hf O Hf O Hf O O O O O O O O O O O O O O O Hf Hf Hf O O Mg O O O Ca O O O Ca Ca Ca Mg O O Mg O O O Mg Mg Ca Ca Mg O", "tags": "000100001100000111100001011101001111100100100110101111101101001110011110211212212211111222212122211111211222112122121222111211122212112221212112111111111111111111111111", "positions_angstrom": [[8.595, 2.858, 5.156], [7.49, 2.323, 7.466], [4.572, 2.184, 7.75], [9.552, 3.305, 15.41], [8.938, 7.068, 8.407], [7.246, 3.088, 6.057], [4.482, 1.883, 6.161], [7.182, 4.684, 6.339], [6.973, 2.702, 12.655], [4.874, 0.047, 9.313], [0.291, 10.341, 7.82], [3.583, 8.041, 5.704], [9.866, 8.601, 6.114], [5.073, 6.066, 6.268], [10.054, 2.414, 5.758], [9.639, 2.316, 12.158], [0.048, 7.17, 11.395], [4.672, 1.652, 9.298], [2.462, 4.527, 12.82], [5.875, 2.416, 5.477], [7.478, 7.368, 6.306], [3.532, 6.531, 6.308], [8.811, 2.454, 8.388], [5.009, 7.434, 11.217], [6.568, 6.095, 6.842], [9.085, 3.413, 9.649], [2.494, 10.112, 10.368], [3.53, 4.907, 11.694], [2.935, 6.519, 7.828], [2.607, 6.418, 16.171], [10.207, 0.818, 5.42], [3.209, 9.513, 6.292], [10.399, 5.885, 15.296], [9.65, 8.539, 11.134], [0.84, 1.996, 10.194], [0.169, 4.45, 11.312], [8.851, 1.069, 9.279], [2.65, 5.409, 5.494], [6.499, 6.269, 8.464], [3.12, 4.875, 10.08], [4.184, 0.282, 5.916], [2.167, 3.931, 6.035], [0.851, 5.834, 9.227], [8.343, 9.506, 7.933], [10.048, 2.59, 7.368], [7.663, 6.812, 9.595], [3.349, 1.992, 10.2], [9.527, 10.202, 8.83], [8.702, 5.72, 10.311], [0.786, 3.398, 5.332], [9.492, 4.77, 16.011], [2.087, 1.152, 10.85], [10.3, 9.384, 9.955], [4.203, 8.092, 9.964], [10.339, 5.807, 10.472], [2.064, 4.099, 7.67], [3.653, 9.482, 9.391], [1.862, 1.026, 12.445], [1.741, 9.798, 5.696], [10.167, 2.947, 10.815], [8.673, 8.107, 7.138], [3.147, 9.31, 7.894], [6.326, 6.58, 10.754], [5.452, 8.544, 12.268], [6.602, 9.592, 14.935], [3.262, 2.797, 5.63], [2.335, 5.307, 8.74], [3.936, 6.466, 11.976], [5.862, 2.196, 10.274], [5.547, 2.556, 11.855], [4.685, 1.764, 12.947], [0.245, 10.005, 6.23], [4.221, 2.728, 23.396], [5.069, 2.767, 19.71], [10.517, 7.602, 17.497], [1.779, 2.727, 23.456], [9.533, 0.828, 19.325], [2.929, 4.476, 23.031], [9.429, 7.976, 21.442], [1.26, 2.788, 17.506], [0.34, 6.226, 21.932], [9.47, 9.732, 23.392], [5.293, 6.158, 19.796], [2.15, 4.332, 18.491], [8.238, 6.355, 19.508], [5.464, 9.734, 19.853], [4.918, 4.335, 17.574], [9.469, 2.731, 23.395], [7.028, 2.729, 23.449], [2.928, 0.976, 23.03], [6.708, 0.979, 21.631], [10.232, 8.481, 14.712], [8.175, 4.478, 23.023], [3.981, 4.63, 19.317], [1.779, 9.725, 23.455], [0.342, 2.728, 21.926], [9.431, 0.985, 21.438], [8.778, 1.46, 16.029], [3.979, 0.754, 19.273], [9.516, 9.506, 12.386], [2.127, 3.259, 15.837], [10.35, 2.749, 19.722], [2.928, 7.975, 23.032], [10.275, 4.601, 17.509], [9.088, 7.562, 15.83], [5.59, 6.229, 21.922], [6.704, 4.479, 21.632], [8.175, 7.978, 23.024], [5.033, 9.797, 15.13], [6.282, 2.701, 17.84], [4.181, 0.979, 21.444], [5.286, 4.699, 14.77], [7.028, 6.229, 23.448], [4.221, 9.731, 23.402], [1.414, 6.165, 17.76], [4.18, 7.982, 21.445], [4.247, 8.044, 19.332], [8.178, 0.979, 23.022], [1.457, 0.978, 21.64], [0.344, 9.726, 21.925], [0.248, 6.21, 19.743], [9.283, 4.656, 19.412], [2.513, 1.726, 18.496], [5.591, 2.728, 21.923], [6.931, 2.473, 15.947], [8.095, 8.181, 17.604], [10.301, 1.288, 17.4], [1.455, 4.479, 21.645], [1.781, 6.226, 23.463], [4.224, 6.229, 23.399], [5.424, 8.173, 17.736], [7.029, 9.729, 23.45], [3.127, 9.521, 18.635], [10.673, 9.724, 19.774], [9.426, 4.484, 21.44], [4.177, 4.482, 21.442], [9.47, 6.228, 23.404], [7.646, 3.949, 18.564], [1.456, 7.973, 21.643], [6.799, 9.773, 18.113], [5.59, 9.729, 21.926], [9.406, 7.995, 19.239], [7.836, 1.279, 18.227], [6.706, 7.98, 21.633], [6.643, 6.043, 14.664], [7.171, 10.154, 13.547], [7.485, 10.291, 16.155], [4.968, 4.1, 11.748], [6.682, 6.172, 17.951], [7.062, 8.009, 15.091], [8.187, 9.698, 19.563], [8.078, 5.573, 16.167], [7.415, 4.81, 11.892], [1.484, 6.959, 13.973], [3.366, 8.825, 16.179], [8.546, 0.862, 12.83], [9.764, 0.851, 14.49], [2.928, 6.594, 18.976], [3.653, 4.681, 15.794], [2.304, 9.049, 14.198], [7.863, 6.38, 13.253], [5.301, 0.848, 17.799], [5.847, 2.88, 14.366], [0.547, 9.963, 13.743], [3.95, 10.126, 13.1], [1.037, 2.909, 13.659], [7.389, 8.242, 12.683], [8.121, 8.168, 10.636]]}, "run_times": ["melt and quench of 2 cells with the learned potential PET-MAD, 64 runs (168 atoms): 3,122 to 6,261 s each on 4 vCPUs (AMD EPYC, Intel Xeon).", "r²SCAN relaxation, 127 runs (168 atoms): 114 to 1,164 s each on 16 vCPUs (AMD EPYC, Intel Xeon).", "HSE06 single point, 4 runs (168 atoms): 612 to 856 s each on 16 vCPUs (AMD EPYC, Intel Xeon)."]}